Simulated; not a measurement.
{"formula": "YPd7Sn2", "space_group": "I4/mmm", "property": "electric field gradients and quadrupole couplings", "method": {"name": "r²SCAN", "program": "our DFT code", "known_error": "In our tests on 74 crystals, 83 quadrupole couplings of various elements lay typically 10% from the measured ones, and within 25% four times in five, though small ones can be far off."}, "notes": ["The gradients are for atoms at rest. Vzz is the tensor's principal value of largest size. A coupling is the size of eQVzz/h, for the isotope's tabulated quadrupole moment Q (Stone, IAEA, INDC(NDS)-0833, 2021). A site's number counts its element's sites in the structure's order.", "Spin–orbit coupling is left out, which can move the gradients at and beside Sn. In our tests it moved some heavy elements' by next to nothing, and Bi's in Bi₂Se₃ by over half."], "caution": "Some of these results are doubtful; see the notes after them.", "structure": {"cell": {"a": 4.096, "c": 21.932}, "sites": [["Y", "2a", 0, 0, 0], ["Pd", "2b", 0, 0, 0.5], ["Pd", "4d", 0, 0.5, 0.25], ["Pd", "8g", 0, 0.5, 0.0941], ["Sn", "4e", 0, 0, 0.3286]], "relaxed_in": "r²SCAN", "starting_structure": "a calculated one from the Alexandria database"}, "values": {"sites": {"Y": {"Vzz_1e21_V_per_m2": -1.16, "asymmetry": 0.0}, "Pd1": {"Vzz_1e21_V_per_m2": -11.9, "asymmetry": 0.0, "Vzz_axis": "along c", "isotope": "105Pd", "quadrupole_coupling_size_MHz": 191, "highest_NQR_line_MHz": 57.2}, "Pd2": {"Vzz_1e21_V_per_m2": 4.83, "asymmetry": 0.0, "Vzz_axis": "along c", "isotope": "105Pd", "quadrupole_coupling_size_MHz": 77.1, "highest_NQR_line_MHz": 23.1}, "Pd3": {"Vzz_1e21_V_per_m2": -6.2, "asymmetry": 0.84, "Vzz_axis": "at right angles to c", "isotope": "105Pd", "quadrupole_coupling_size_MHz": 98.9, "highest_NQR_line_MHz": 26.8}, "Sn": {"Vzz_1e21_V_per_m2": -6.99, "asymmetry": 0.0}}}, "ground_state": {"method": "r²SCAN", "program": "our DFT code", "energy_above_hull_meV_per_atom": 68, "magnetic_order": "none"}, "notes_on_the_results": {"notes": ["By Löwdin's projections, Pd1's d orbitals hold 9.38 electrons, and dxy + dx²−y² − (dxz + dyz)/2 − dz² is −0.02, with z along the axis of Vzz; Pd2's d orbitals hold 9.38 electrons, and dxy + dx²−y² − (dxz + dyz)/2 − dz² is +0.01, with z along the axis of Vzz; Pd3's d orbitals hold 9.38 electrons, and dxy + dx²−y² − (dxz + dyz)/2 − dz² is +0.05, with z along the axis of Vzz. These counts move charge from anions to cations, so they compare only between sites with like neighbours, and to about 0.03 electron. A positive imbalance makes Vzz more positive, but uneven p orbitals, which aren't counted, often outweigh it.", "The gradient at Pd1, Pd2 and Pd3 is what is left of large parts that cancel. In our repeats of gradients over 0.3 × 10²¹ V/m² that passed our other checks, our DFT code's and VASP's sizes differed by over a quarter at 3 of 36 sites of Pd and 12 of 55 of Pt.", "At Y and Sn, a coarser mesh of k-points may change the gradient by up to a quarter, or by 0.04 × 10²¹ V/m² where it is small.", "Where the asymmetry is near 1, Vzz's sign and axis say little."]}, "run_times": {"this_property": ["Our DFT code, r²SCAN single point with electric field gradients (10 atoms, 2,304 k-points): 12 s on 16 vCPUs (AMD EPYC).", "Our DFT code, r²SCAN single point with electric field gradients (10 atoms, 1,024 k-points): 55 s on 4 vCPUs (Intel Xeon).", "Our DFT code, r²SCAN single point (10 atoms, 576 k-points): 50 s on 4 vCPUs (Intel Xeon).", "Together these used 10 vCPU-minutes."]}}